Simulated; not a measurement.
{"formula": "CsSbSe2", "space_group": "P2_1/c", "property": "the band gap in the modified Becke–Johnson potential, a semilocal stand-in for a hybrid", "method": {"name": "the mBJ potential, starting from the crystal as relaxed in r²SCAN+rVV10", "program": "VASP 6.6.1", "run_in": "mBJ", "in_general": "Tran and Blaha's potential (2009) is made for gaps. It is self-consistent on the ground state's structure and magnetic order, without spin–orbit coupling. In our tests against measured gaps, it erred by 0.2 eV without bias for 29 common s–p semiconductors, where r²SCAN was 0.55 too low. mBJ averaged 0.7 too low for wide-gap insulators, 0.4 for empty d shells and 1.3 for copper(I). Open d shells can be far off. VASP gives the potential and its levels, and our own scripts find the band edges.", "caveats": ["The authors of mBJ fitted its two parameters to the measured band gaps of 23 solids, and this crystal may have been among them."]}, "values": {"band_gap_in_mBJ_in_eV": 1.73, "excess_of_the_least_direct_gap_over_the_band_gap_in_mBJ_in_eV": 0.22}, "structure": {"cell": {"a": 7.569, "b": 10.193, "c": 7.477, "beta": 102.74}, "sites": [["Cs", "4e", 0.1655, 0.5614, 0.2881], ["Sb", "4e", 0.4096, 0.1692, 0.369], ["Se", "4e", 0.1725, 0.2477, 0.5453], ["Se", "4e", 0.3233, 0.5699, 0.7964]], "relaxed_in": "r²SCAN+rVV10", "starting_structure": "a measured one from the Crystallography Open Database"}, "notes_on_the_results": {"notes": ["Band gap in mBJ, by VASP, on the structure that r²SCAN+rVV10 gave: 1.73 eV, indirect, from a point near k = (0.01, 0, 0.34) to the zone-boundary point k = (0.5, 0, 0). The least direct gap is 1.94 eV, at a point near k = (0.41, 0, 0.01). Here k is in the reciprocal axes of the conventional cell.", "The potential's strength c, which follows from the cell's mean of |∇ρ|/ρ, is 1.26. Becke and Johnson's own potential has c = 1.", "Band gap in r²SCAN+rVV10 itself, by our DFT code in the ground state: 1.54 eV, indirect, from a point near k = (0.01, 0, 0.37) to the zone-boundary point k = (0.5, 0, 0)."]}, "run_times": {"this_calculation": ["VASP, mBJ ground state and band-edge search (16 atoms, 16 k-points): 4.6 min on 16 vCPUs (Intel Xeon)."]}}